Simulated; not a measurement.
{"formula": "LuBiO2", "space_group": "R-3m", "property": "lattice thermal conductivity", "of": {"temperature_K": 600}, "method": {"name": "the phonons' Boltzmann equation with three-phonon, four-phonon and isotope scattering but none by electrons, and wave-like tunnelling between branches, on forces from r²SCAN", "program": "The DFT code, phono3py 4.13 and FourPhonon 1.3, with our own scripts for the force constants", "known_error": "In our test on six metals, against the lattice's part in published calculations that have the electrons' scattering, three came within 15% and three were about 2 to 4 times too high, and four carbides and nitrides that we checked for their high values were 4 to 9 times too high."}, "notes": ["The crystal is taken as perfectly ordered, and any mixing of its elements on one kind of site, as in a solid solution, would usually lower the conductivity, and greatly if their masses differ widely.", "The conductivity is a mean over directions, for the perfect lattice as it is at 0 K, whether or not that survives to this temperature.", "The force constants were fitted to the forces in 108 randomly displaced supercells, without the long-range forces of Born charges, which need a gap.", "In r²SCAN the crystal has no gap, or one of under 0.1 eV. Heat that electrons carry, which is most of a good metal's, is left out, and so is their scattering of phonons. In our test, InAs, InSb and black phosphorus, whose calculated gaps are under 0.1 eV, came within 13% of their measured conductivities. Cu, TiC and θ-TaN came within 15% of the lattice's part in published calculations that have that scattering, but W was 4 times as high. Al was about 2 to 3.5 times as high as published even without it. TiN, HfN, TaC and NbC, which were checked for their high values, were 4 to 9 times as high as published lattice parts.", "The strongest bonds set the cubic forces' share, which says little of a loosely held atom.", "The carriers' medians are weighted by the heat that each mode carries, and that of the free path needn't be the product of the other two. These medians follow whichever modes still carry the heat, so more scattering can raise them.", "Branches are counted from the lowest at each wavevector.", "The phonons' mesh has 3,969 wavevectors, and a listed mode's share of the heat is that of all its equivalent wavevectors together. The modes nearest Γ also stand for the longer waves that the mesh misses, so their shares, and those of the lowest frequencies, depend on the mesh. The four-phonon rates are sampled at random, so the lifetime and share of a mode that is scattered mostly that way can be far off.", "Tunnelling between branches is in the conductivity, and is left out of the shares of the heat and of the medians.", "The heat capacity and the diffusivity too are the vibrations' alone.", "The supercells' electrons are smeared by 0.2 eV, which weakens any anomaly that comes from the Fermi surface.", "Wavevectors q are in the reciprocal axes of the conventional cell.", "The vibrations are calculated without spin–orbit coupling, which can shift them with such heavy atoms."], "caution": "Some of these results are doubtful; see the notes after them.", "structure": {"cell": {"a": 3.426, "c": 20.675}, "sites": [["Lu", "3a", 0, 0, 0], ["Bi", "3b", 0, 0, 0.5], ["O", "6c", 0, 0, 0.3846]], "relaxed_in": "r²SCAN", "starting_structure": "a calculated one from the Alexandria database"}, "values": {"conductivity_W_per_m_K": 3.3, "conductivity_by_axis_W_per_m_K": {"a": 3.4, "b": 3.4, "c": 3.2}, "isotopically_pure_conductivity_W_per_m_K": 3.3, "conductivity_in_100_nm_grains_W_per_m_K": 2.9, "conductivity_by_axis_within_one_100_nm_grain_W_per_m_K": {"a": 3.0, "b": 3.0, "c": 2.7}, "frequency_below_which_heat_is_carried_in_100_nm_grains_cm-1": {"50%": 78, "90%": 308}, "percent_of_heat_by_the_lowest_three_branches_in_100_nm_grains": 44, "lattice_thermal_diffusivity_mm2_per_s": 1.5, "isochoric_heat_capacity_MJ_per_m3_K": 2.28, "heat_carriers": {"median_free_path_nm": 6.6, "median_speed_km_per_s": 2.3, "median_lifetime_ps": 3.1, "percent_of_heat_capacity_that_carries_half_the_heat": 4.8}, "frequency_below_which_heat_is_carried_cm-1": {"50%": 68, "90%": 294}, "percent_of_heat_by_frequency_cm-1": {"0 to 50": 34, "50 to 100": 33, "100 to 150": 15, "150 to 200": 7, "200 to 250": 0, "250 to 300": 3, "300 to 350": 4, "350 to 400": 3, "over 400": 3}, "percent_of_heat_by_branch": {"1": 18, "2": 20, "3": 11, "4": 9, "5": 20, "6": 9, "7 to 12": 12}, "modes_that_carry_the_most_heat": [{"branch": 2, "at": "q = (1/21, 0, 0)", "equivalent_wavevectors": 6, "frequency_cm-1": 14, "speed_km_per_s": 2.5, "lifetime_ps": 54, "percent_of_heat": 1.8}, {"branch": 1, "at": "q = (1/21, 0, 0)", "equivalent_wavevectors": 6, "frequency_cm-1": 8, "speed_km_per_s": 1.5, "lifetime_ps": 140, "percent_of_heat": 1.6}, {"branch": 1, "at": "q = (0, 0, 1/3)", "equivalent_wavevectors": 2, "frequency_cm-1": 8, "speed_km_per_s": 1.4, "lifetime_ps": 270, "percent_of_heat": 1.1}, {"branch": 2, "at": "q = (0, 0, 1/3)", "equivalent_wavevectors": 2, "frequency_cm-1": 8, "speed_km_per_s": 1.4, "lifetime_ps": 270, "percent_of_heat": 1.1}, {"branch": 1, "at": "q = (1/21, 0, 1/3)", "equivalent_wavevectors": 6, "frequency_cm-1": 17, "speed_km_per_s": 2.5, "lifetime_ps": 37, "percent_of_heat": 1.0}, {"branch": 1, "at": "q = (0, 1/21, 1/3)", "equivalent_wavevectors": 6, "frequency_cm-1": 15, "speed_km_per_s": 2.2, "lifetime_ps": 44, "percent_of_heat": 1.0}, {"branch": 3, "at": "q = (1/21, 0, 1/3)", "equivalent_wavevectors": 6, "frequency_cm-1": 31, "speed_km_per_s": 4.2, "lifetime_ps": 12, "percent_of_heat": 1.0}, {"branch": 3, "at": "q = (0, 1/21, 1/3)", "equivalent_wavevectors": 6, "frequency_cm-1": 32, "speed_km_per_s": 4.2, "lifetime_ps": 11, "percent_of_heat": 0.9}], "heat_capacity_weighted_anharmonic_linewidth_percent_of_frequency": 5.6, "cubic_forces_at_classical_thermal_displacements_percent_of_harmonic": 27, "four_phonon_percent_of_heat_carrying_phonons_scattering": 19, "tunnelling_percent_of_conductivity": 8}, "ground_state": {"method": "r²SCAN", "program": "dft", "energy_above_hull_meV_per_atom": 114, "magnetic_order": "none"}, "notes_on_the_results": {"notes": ["The conductivity would be 30% higher without four-phonon scattering, and unchanged in the relaxation-time approximation.", "Our own correction for the longest sound waves, which phono3py's mesh samples poorly, gives 5% of the conductivity.", "The grains' walls are taken to scatter every phonon. The conductivity in grains includes 0.25 W/(m K) of tunnelling, which was calculated again with the walls' scattering added to the modes' widths. The values by axis within one grain include tunnelling.", "Tunnelling isn't calculated again for the mean values without four-phonon scattering and with one isotope of each element, but is held at 0.25 W/(m K).", "By the fitted force constants, the lowest optical mode at Γ is 53 cm⁻¹, moving the atoms mostly perpendicular to c, with 50% of its kinetic energy on Bi and 46% on Lu; and the lowest mode of the waves that double the cell, at q = (1/2, 0, 1/2), is 26 cm⁻¹, moving the atoms mostly perpendicular to c, with 100% of its kinetic energy on Bi. Under 40 cm⁻¹ the fit can be off by tens of cm⁻¹, and can hide a weak instability. A mode can be low because its atoms are heavy, so these shares needn't show which atom is held most loosely.", "At 600 K its phonons are strongly damped. Heat then also shifts their frequencies, which is left out, and can change the value by a third or more.", "A separate calculation of its harmonic spectrum, by frozen waves, found no imaginary mode at its own wavevectors."]}, "run_times": {"this_property": ["Drawing of randomly displaced supercells: 1 s on 4 vCPUs (AMD EPYC).", "r²SCAN single point, 112 runs: from 11 s (16 atoms, 5×5×5 k-mesh) to 75 s (32 atoms, 100 k-points) on 16 vCPUs (AMD EPYC), summing to 70 min.", "phono3py and FourPhonon, phonon Boltzmann transport with three-phonon scattering and randomly sampled four-phonon processes, after a fit of force constants to given forces (4 atoms, 3,969 three-phonon q-points): 5.0 min on 16 vCPUs (AMD EPYC).", "Together these used 20 vCPU-hours."]}}